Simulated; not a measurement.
{"formula": "Hf4Zn", "space_group": "I4/mmm", "property": "Bader charges", "method": {"name": "r²SCAN, with Bader's analysis of the density", "program": "our DFT code", "known_error": "In our tests on over 100 crystals, our DFT code's and VASP's mean charges of an element differed by 0.01 e in the median, and by about 0.3 e at most, in perchlorates, where our DFT code's match a calculation with all the electrons."}, "notes": ["Sites are numbered by element in the order of the structure's list, and are given only where an element's atoms differ by 0.05 e or more.", "A Bader charge is not an oxidation state: in a salt it's usually smaller, and in an alloy it also counts how the atoms share the space.", "Our own script averages the atoms' charges, and gives any maximum of the density on a bond between two like atoms of a non-metal or metalloid to those atoms.", "Electrons between the atoms, as in an electride, count as an atom's unless the density has a maximum there.", "The values leave out spin–orbit coupling."], "values": {"mean_charges_e": {"Hf": 0.35, "Zn": -1.17}, "charges_of_unlike_sites_e": {"Hf1": 0.19, "Hf2": 0.52}, "mean_basin_volumes_Å3": {"Hf": 20.6, "Zn": 20.1}, "electrons_outside_the_atoms_per_formula_unit": 0.23}, "structure": {"cell": {"a": 3.222, "c": 19.998}, "sites": [["Hf", "4e", 0, 0, 0.193], ["Hf", "4e", 0, 0, 0.4118], ["Zn", "2a", 0, 0, 0]], "relaxed_in": "r²SCAN", "starting_structure": "a calculated one from the Alexandria database"}, "ground_state": {"method": "r²SCAN", "program": "our DFT code", "energy_above_hull_meV_per_atom": 42, "magnetic_order": "none"}, "notes_on_the_results": {"notes": ["The density has maxima away from the nuclei, whose 0.23 electrons per formula unit belong to no atom."]}, "run_times": {"this_property": ["Our DFT code, r²SCAN single point with Bader charges (5 atoms, 1,125 k-points): 57 s on 4 vCPUs (AMD EPYC)."]}}